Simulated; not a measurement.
{"formula": "CsNaAs3", "space_group": "Fmmm", "property": "band gap", "method": {"name": "HSE06, without phonons or spin–orbit coupling", "program": "dft", "known_error": "In our tests HSE06 closed several narrow gaps, of up to 0.3 eV, and an optical one of 0.75 eV. A zero can also be false where the real crystal has a lower symmetry."}, "structure": {"cell": {"a": 8.04, "b": 9.385, "c": 16.613}, "sites": [["Cs", "8f", 0.25, 0.25, 0.25], ["Na", "8h", 0, 0.2408, 0], ["As", "8i", 0, 0, 0.1362], ["As", "16n", 0.2338, 0, 0.4283]], "relaxed_in": "r²SCAN+rVV10", "starting_structure": "a calculated one from the Open Quantum Materials Database"}, "values": {"band_gap_eV": 0.0}, "ground_state": {"method": "r²SCAN+rVV10", "program": "dft", "energy_above_hull_meV_per_atom": 67, "band_gap_eV": 0.0, "magnetic_order": "none"}, "notes_on_the_results": {"notes": ["The valence and conduction bands overlap, by at least 0.06 eV."]}, "run_times": {"this_property": ["HSE06 single point with band energies (10 atoms, 63 k-points, bands at 4 k-points): 35 s on 16 vCPUs (Intel Xeon)."]}}